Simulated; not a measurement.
{"formula": "LaPtCuGa2", "space_group": "P4/nmm", "property": "orbital make-up of the electronic states", "method": {"name": "r²SCAN, with Löwdin's projections of the states", "program": "our DFT code", "known_error": "In our tests on 61 crystals, our DFT code and VASP agreed within 0.05 eV on a centre and 1 point on a share nine times in ten, but another choice of orbitals often changes a share by 10 to 60% of itself, and typically moves a centre by 0.1 eV, or by 0.3 for an early metal's d and 0.7 for a metal's p."}, "notes": ["Our DFT code projects the states on free atoms' orbitals, made orthogonal by Löwdin's method, and our own script averages over energy, so counts and shares are approximate.", "A shell's centre is the mean energy of the middle 80% of its filled states, over all its element's atoms, and its marks are the means around their 10% and 90% points. Its count includes its share of the bonds, so a formally empty shell has one too.", "Energies are from the Fermi level, and states are counted down to −12 eV, or −17 for La 5d, Ga 4s and Ga 4p. A shell may have gaps between its marks, so its centre is a mean and needn't be a level. Weight in a distant band can pull a mark far out, and the centre too.", "Densities of states are of both spins, and are converged to about 5%, except beside narrow peaks and in dips. Those at the Fermi level are averaged over about 0.1 eV, so beside a steep edge they take in its tail.", "The rest of the states lies in shells that aren't named, such as most elements' outer s, or in no orbital, as between the atoms. Most metals' empty p shells aren't projected on, so their neighbours' counts and shares take in part of that weight.", "The d shell of La is wide enough to take in part of the neighbours' states, so its weight in the filled states and at the Fermi level can be too high.", "The f shell of La is empty in the free atom, so its count is mixed in from other states, and its weight in the filled states and at the Fermi level depends much on the projection.", "These states are calculated without spin–orbit coupling, which would split Pt 5d."], "structure": {"origin_choice": 2, "cell": {"a": 4.216, "c": 10.48}, "sites": [["La", "2c", 0.25, 0.25, 0.257], ["Pt", "2a", 0.75, 0.25, 0], ["Cu", "2c", 0.25, 0.25, 0.6278], ["Ga", "2b", 0.75, 0.25, 0.5], ["Ga", "2c", 0.25, 0.25, 0.8628]], "relaxed_in": "r²SCAN", "starting_structure": "a calculated one from the Open Quantum Materials Database"}, "values": {"filled_shells": {"La 5d": {"electrons_per_atom": 2.2, "centre_eV": -2.56, "lower_mark_eV": -7.0, "upper_mark_eV": -0.3}, "La 4f": {"electrons_per_atom": 0.2, "centre_eV": -1.93, "lower_mark_eV": -4.9, "upper_mark_eV": -0.3}, "Pt 5d": {"electrons_per_atom": 8.9, "centre_eV": -3.74, "lower_mark_eV": -5.6, "upper_mark_eV": -2.2}, "Cu 3d": {"electrons_per_atom": 9.6, "centre_eV": -3.39, "lower_mark_eV": -4.0, "upper_mark_eV": -2.7}, "Ga 4s": {"electrons_per_atom": 1.2, "centre_eV": -6.55, "lower_mark_eV": -8.8, "upper_mark_eV": -1.9}, "Ga 4p": {"electrons_per_atom": 2.3, "centre_eV": -2.88, "lower_mark_eV": -6.5, "upper_mark_eV": -0.5}}, "states_at_the_fermi_level_per_eV_per_atom": 0.54, "mean_states_per_eV_per_atom_in_ranges_from_the_fermi_level": {"−1.5 to 0 eV": 0.49, "−0.3 to 0 eV": 0.47, "0 to 0.3 eV": 0.62, "0 to 1.5 eV": 0.46}, "shares_at_the_fermi_level_percent": {"La 5d": 37, "Ga 4p": 32, "Pt 5d": 13, "Cu 3d": 5, "La 4f": 3, "Ga 4s": 3, "the rest": 7}, "states_at_the_fermi_level_per_eV_per_atom_of_its_element": {"La 5d": 1.0, "La 4f": 0.079, "Pt 5d": 0.35, "Cu 3d": 0.14, "Ga 4s": 0.039, "Ga 4p": 0.43}}, "ground_state": {"method": "r²SCAN", "program": "our DFT code", "energy_above_hull_meV_per_atom": 56, "magnetic_order": "none"}, "notes_on_the_results": {"notes": ["Within 1.5 eV of the Fermi level the density of states, per eV and atom and averaged over about 0.1 eV, is highest (0.63) at +0.15 eV. Within 1.5 eV of the Fermi level it is lowest (0.29) at +1.05 eV."]}, "run_times": {"this_property": ["Our DFT code, r²SCAN single point with density of states (10 atoms, 324 k-points, 1,792-point k-mesh for the density of states): 33 s on 16 vCPUs (Intel Xeon)."]}}